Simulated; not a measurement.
{"formula": "CeYCu2Si2", "space_group": "P-3m1", "property": "plasma frequency and Fermi velocity", "method": {"name": "r²SCAN", "program": "The DFT code and BoltzTraP2 26.3.1", "known_error": "In our tests on 28 metals, its plasma frequencies missed the measured ones by 13% in the median and were mostly too high, most of all in the magnets Fe and FeSn, at 1.7 and 2.6 times the measured."}, "notes": ["BoltzTraP2 interpolated the bands from 564 irreducible k-points. The sums over the Fermi surface are at 300 K, without spin–orbit coupling. The plasma frequency is Drude's, unscreened. All electrons are taken to have one mean free path λ, which isn't calculated. Correlations that make electrons heavier are left out.", "These are the figures of the magnetic order that is given, and can change much with that order.", "Where Ce's 4f states lie at the Fermi level, their correlation can make the real velocity and plasma frequency far lower.", "The remaining notes are on the crystal's structure and ground state.", "r²SCAN leaves the 4f electron of trivalent Ce at the Fermi level, which can make an insulator a metal. A partly filled 4f shell has several states in r²SCAN, and a calculation can end in one that is up to 0.1 eV per atom above the lowest.", "r²SCAN can give a metal moments that are too large, or that the real one lacks, and can choose the wrong order."], "caution": "The crystal's structure or ground state is in some doubt; see the notes after the results.", "structure": {"cell": {"a": 4.134, "c": 7.91}, "sites": [["Ce", "1a", 0, 0, 0], ["Y", "1b", 0, 0, 0.5], ["Cu", "2d", "1/3", "2/3", 0.2618], ["Si", "2d", "1/3", "2/3", 0.741]], "relaxed_in": "r²SCAN", "starting_structure": "a calculated one from the Open Quantum Materials Database"}, "values": {"plasma_frequency_eV": 2.24, "rms_fermi_velocity_1e5_m_per_s": 3.06, "resistivity_times_mean_free_path_1e-16_ohm_m2": 36.9, "lowest_plasma_frequency_eV": 1.17, "highest_plasma_frequency_eV": 2.62, "resistivity_times_mean_free_path_along_best_axis_1e-16_ohm_m2": 28.4, "resistivity_times_mean_free_path_along_worst_axis_1e-16_ohm_m2": 93.2, "spin_polarisation_of_current_percent": 4}, "ground_state": {"method": "r²SCAN", "program": "dft", "energy_above_hull_meV_per_atom": 0, "magnetic_order": "ferromagnetic", "kind_of_order_is_decided_in_this_method": false}, "notes_on_the_results": {"notes": ["The plasma frequency is 2.62 eV in the ab plane and 1.17 along c, with a root mean square of 2.24.", "The resistivity times λ is 28.4 × 10⁻¹⁶ Ω m² in the ab plane and 93.2 along c, with a harmonic mean of 36.9.", "The mean plasma frequency is 1.61 eV for the majority spin and 1.55 eV for the minority spin, which add in squares. In these sums the two spins have 0.29 and 0.11 states per eV and atom, with root-mean-square velocities of 2.58 and 4.09 × 10⁵ m/s. With one relaxation time, the current's spin polarisation is 4%, in favour of the majority spin.", "The remaining notes are on the crystal's structure and ground state.", "The magnetic order is undecided, since the lowest states are too close to rank with confidence."]}, "run_times": {"this_property": ["r²SCAN single point with band energies, 5 runs (6 atoms, 1,176 k-points, spin-polarised): from 15 s to 25 s (both of those: bands at 320 k-points) on 16 vCPUs (Intel Xeon), summing to 1.8 min.", "BoltzTraP2, band interpolation and Boltzmann transport, 3 runs (6 atoms, 15 bands): from 8 s (84 irreducible k-points) to 10 s (564 irreducible k-points) on 4 vCPUs (AMD EPYC), summing to 27 s.", "Together these used 31 vCPU-minutes."]}}